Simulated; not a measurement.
{"formula": "Sr6MnIn(BO3)6", "space_group": "P-1", "property": "infrared spectrum", "method": {"name": "r²SCAN+U (U = 1.7 eV on Mn), from the harmonic vibrations at Γ and the Born charges, with those charges from Berry phases, and with the electronic permittivity in HSE06", "program": "dft", "known_error": "In our tests of r²SCAN on 200 measured infrared and Raman lines of 41 crystals, half of the frequencies were within 1.6% and nine in ten within 7%, soft ones worst, but no intensity was compared with a measurement; none of those tests was on a magnet."}, "notes": ["In our tests HSE06's electronic permittivity was 5% below the measured one in MnO, and 7 to 25% below PBEsol+U's in four oxides.", "By symmetry, the optical modes are 45Ag, seen in Raman spectra alone; and 48Au, seen in infrared spectra alone.", "Only a few kinds of bond are examined in naming a mode's motion, so it may also stretch others.", "The lines are at their harmonic, transverse frequencies. Stability away from Γ wasn't calculated. Intensities are areas, averaged over directions and for a mole of the formula as it's written. A relative one has the largest as 100, and is null where symmetry forbids the line. Only the main shares of the kinetic energy are given.", "The remaining notes are on the crystal's structure and ground state.", "In our tests on oxides, the gap in r²SCAN with a U missed measured ones by 0.5 eV on average, and was about as often too wide as too narrow.", "r²SCAN+U can choose the wrong magnetic order, or give one to a crystal that really has none.", "With a U, an order of the d orbitals can distort a crystal far more than it really does."], "caution": "The crystal's structure or ground state is in some doubt; see the notes after the results.", "structure": {"cell": {"a": 7.573, "b": 7.585, "c": 7.714, "alpha": 104.63, "beta": 105.54, "gamma": 105.32}, "sites": [["Sr", "2i", 0.153, 0.6695, 0.7624], ["Sr", "2i", 0.2328, 0.8482, 0.337], ["Sr", "2i", 0.3344, 0.2384, 0.8448], ["Mn", "1a", 0, 0, 0], ["In", "1h", 0.5, 0.5, 0.5], ["B", "2i", 0.1266, 0.2057, 0.4603], ["B", "2i", 0.2075, 0.4508, 0.1286], ["B", "2i", 0.449, 0.1309, 0.2064], ["O", "2i", 0.0034, 0.9372, 0.7089], ["O", "2i", 0.0625, 0.3142, 0.5825], ["O", "2i", 0.0713, 0.2679, 0.0044], ["O", "2i", 0.2275, 0.5081, 0.3205], ["O", "2i", 0.268, 0.0029, 0.0684], ["O", "2i", 0.2998, 0.5743, 0.0537], ["O", "2i", 0.3255, 0.2291, 0.5123], ["O", "2i", 0.4282, 0.9436, 0.6982], ["O", "2i", 0.4933, 0.6734, 0.7718]], "relaxed_in": "r²SCAN+U (U = 1.7 eV on Mn)", "starting_structure": "a calculated one from the Materials Cloud three-dimensional crystals database, as copied in the data set Massive Atomic Diversity"}, "values": {"infrared_active_lines": 48, "strongest_line_cm-1": 1176, "its_intensity_km_per_mol": 7064, "total_intensity_km_per_mol": 24288, "highest_polar_longitudinal_frequency_cm-1": 1368, "lines": [{"frequency_cm-1": 98, "symmetry": "Ag", "relative_intensity": null, "raman_active": true, "kinetic_energy": "Sr 94%"}, {"frequency_cm-1": 102, "symmetry": "Ag", "relative_intensity": null, "raman_active": true, "kinetic_energy": "Sr 94%"}, {"frequency_cm-1": 105, "symmetry": "Au", "relative_intensity": 0, "raman_active": false, "kinetic_energy": "Sr 77%"}, {"frequency_cm-1": 105, "symmetry": "Au", "relative_intensity": 0, "raman_active": false, "kinetic_energy": "Sr 87%"}, {"frequency_cm-1": 108, "symmetry": "Ag", "relative_intensity": null, "raman_active": true, "kinetic_energy": "Sr 94%"}, {"frequency_cm-1": 109, "symmetry": "Au", "relative_intensity": 1, "raman_active": false, "kinetic_energy": "Sr 74%, In 15%"}, {"frequency_cm-1": 115, "symmetry": "Au", "relative_intensity": 1, "raman_active": false, "kinetic_energy": "Sr 69%, In 16%"}, {"frequency_cm-1": 117, "symmetry": "Ag", "relative_intensity": null, "raman_active": true, "kinetic_energy": "Sr 81%, O 18%"}, {"frequency_cm-1": 123, "symmetry": "Au", "relative_intensity": 0, "raman_active": false, "kinetic_energy": "Sr 59%, In 27%"}, {"frequency_cm-1": 128, "symmetry": "Au", "relative_intensity": 1, "raman_active": false, "kinetic_energy": "Sr 43%, In 35%, O 17%"}, {"frequency_cm-1": 133, "symmetry": "Ag", "relative_intensity": null, "raman_active": true, "kinetic_energy": "Sr 89%"}, {"frequency_cm-1": 138, "symmetry": "Ag", "relative_intensity": null, "raman_active": true, "kinetic_energy": "Sr 93%"}, {"frequency_cm-1": 149, "symmetry": "Au", "relative_intensity": 2, "raman_active": false, "kinetic_energy": "Sr 35%, O 28%, In 22%"}, {"frequency_cm-1": 152, "symmetry": "Ag", "relative_intensity": null, "raman_active": true, "kinetic_energy": "Sr 74%, O 23%"}, {"frequency_cm-1": 154, "symmetry": "Ag", "relative_intensity": null, "raman_active": true, "kinetic_energy": "O 59%, Sr 36%"}, {"frequency_cm-1": 155, "symmetry": "Au", "relative_intensity": 2, "raman_active": false, "kinetic_energy": "O 33%, Sr 28%, In 19%"}, {"frequency_cm-1": 159, "symmetry": "Au", "relative_intensity": 0, "raman_active": false, "kinetic_energy": "Sr 56%, O 20%"}, {"frequency_cm-1": 168, "symmetry": "Ag", "relative_intensity": null, "raman_active": true, "kinetic_energy": "Sr 80%, O 18%"}, {"frequency_cm-1": 170, "symmetry": "Au", "relative_intensity": 3, "raman_active": false, "kinetic_energy": "O 50%, Sr 22%"}, {"frequency_cm-1": 172, "symmetry": "Ag", "relative_intensity": null, "raman_active": true, "kinetic_energy": "Sr 88%"}, {"frequency_cm-1": 185, "symmetry": "Au", "relative_intensity": 4, "raman_active": false, "kinetic_energy": "O 49%, Sr 36%"}, {"frequency_cm-1": 189, "symmetry": "Au", "relative_intensity": 4, "raman_active": false, "kinetic_energy": "Sr 47%, O 37%"}, {"frequency_cm-1": 195, "symmetry": "Ag", "relative_intensity": null, "raman_active": true, "kinetic_energy": "O 79%", "motion": "shifts BO₃ groups"}, {"frequency_cm-1": 201, "symmetry": "Ag", "relative_intensity": null, "raman_active": true, "kinetic_energy": "O 82%", "motion": "shifts BO₃ groups"}, {"frequency_cm-1": 203, "symmetry": "Au", "relative_intensity": 10, "raman_active": false, "kinetic_energy": "O 62%, Sr 21%"}, {"frequency_cm-1": 204, "symmetry": "Au", "relative_intensity": 6, "raman_active": false, "kinetic_energy": "O 68%"}, {"frequency_cm-1": 204, "symmetry": "Ag", "relative_intensity": null, "raman_active": true, "kinetic_energy": "O 83%"}, {"frequency_cm-1": 208, "symmetry": "Ag", "relative_intensity": null, "raman_active": true, "kinetic_energy": "O 90%", "motion": "turns BO₃ groups"}, {"frequency_cm-1": 212, "symmetry": "Ag", "relative_intensity": null, "raman_active": true, "kinetic_energy": "O 88%"}, {"frequency_cm-1": 218, "symmetry": "Au", "relative_intensity": 5, "raman_active": false, "kinetic_energy": "O 57%, Sr 24%"}, {"frequency_cm-1": 222, "symmetry": "Ag", "relative_intensity": null, "raman_active": true, "kinetic_energy": "O 85%"}, {"frequency_cm-1": 225, "symmetry": "Au", "relative_intensity": 7, "raman_active": false, "kinetic_energy": "O 73%", "motion": "shifts BO₃ groups"}, {"frequency_cm-1": 226, "symmetry": "Au", "relative_intensity": 0, "raman_active": false, "kinetic_energy": "O 61%"}, {"frequency_cm-1": 234, "symmetry": "Ag", "relative_intensity": null, "raman_active": true, "kinetic_energy": "O 86%"}, {"frequency_cm-1": 238, "symmetry": "Au", "relative_intensity": 1, "raman_active": false, "kinetic_energy": "O 76%"}, {"frequency_cm-1": 244, "symmetry": "Au", "relative_intensity": 3, "raman_active": false, "kinetic_energy": "O 83%", "motion": "turns BO₃ groups"}, {"frequency_cm-1": 247, "symmetry": "Ag", "relative_intensity": null, "raman_active": true, "kinetic_energy": "O 86%"}, {"frequency_cm-1": 251, "symmetry": "Ag", "relative_intensity": null, "raman_active": true, "kinetic_energy": "O 83%"}, {"frequency_cm-1": 254, "symmetry": "Au", "relative_intensity": 3, "raman_active": false, "kinetic_energy": "O 85%", "motion": "turns BO₃ groups"}, {"frequency_cm-1": 260, "symmetry": "Ag", "relative_intensity": null, "raman_active": true, "kinetic_energy": "O 88%"}, {"frequency_cm-1": 268, "symmetry": "Au", "relative_intensity": 1, "raman_active": false, "kinetic_energy": "O 71%", "motion": "shifts BO₃ groups"}, {"frequency_cm-1": 274, "symmetry": "Ag", "relative_intensity": null, "raman_active": true, "kinetic_energy": "O 83%", "motion": "shifts BO₃ groups"}, {"frequency_cm-1": 281, "symmetry": "Au", "relative_intensity": 13, "raman_active": false, "kinetic_energy": "O 66%"}, {"frequency_cm-1": 291, "symmetry": "Ag", "relative_intensity": null, "raman_active": true, "kinetic_energy": "O 84%, B 15%", "motion": "shifts BO₃ groups"}, {"frequency_cm-1": 298, "symmetry": "Au", "relative_intensity": 0, "raman_active": false, "kinetic_energy": "O 81%", "motion": "turns BO₃ groups"}, {"frequency_cm-1": 299, "symmetry": "Ag", "relative_intensity": null, "raman_active": true, "kinetic_energy": "O 85%", "motion": "shifts BO₃ groups"}, {"frequency_cm-1": 304, "symmetry": "Au", "relative_intensity": 0, "raman_active": false, "kinetic_energy": "O 76%"}, {"frequency_cm-1": 306, "symmetry": "Au", "relative_intensity": 3, "raman_active": false, "kinetic_energy": "O 78%"}, {"frequency_cm-1": 308, "symmetry": "Ag", "relative_intensity": null, "raman_active": true, "kinetic_energy": "O 95%", "motion": "turns BO₃ groups"}, {"frequency_cm-1": 319, "symmetry": "Ag", "relative_intensity": null, "raman_active": true, "kinetic_energy": "O 93%", "motion": "turns BO₃ groups"}, {"frequency_cm-1": 343, "symmetry": "Ag", "relative_intensity": null, "raman_active": true, "kinetic_energy": "O 89%"}, {"frequency_cm-1": 344, "symmetry": "Au", "relative_intensity": 3, "raman_active": false, "kinetic_energy": "O 84%", "motion": "turns BO₃ groups"}, {"frequency_cm-1": 362, "symmetry": "Au", "relative_intensity": 3, "raman_active": false, "kinetic_energy": "O 82%", "motion": "turns BO₃ groups"}, {"frequency_cm-1": 373, "symmetry": "Au", "relative_intensity": 9, "raman_active": false, "kinetic_energy": "O 49%, Mn 45%"}, {"frequency_cm-1": 401, "symmetry": "Au", "relative_intensity": 2, "raman_active": false, "kinetic_energy": "O 85%", "motion": "turns BO₃ groups"}, {"frequency_cm-1": 410, "symmetry": "Au", "relative_intensity": 4, "raman_active": false, "kinetic_energy": "O 48%, Mn 47%"}, {"frequency_cm-1": 431, "symmetry": "Ag", "relative_intensity": null, "raman_active": true, "kinetic_energy": "O 90%", "motion": "turns BO₃ groups"}, {"frequency_cm-1": 568, "symmetry": "Ag", "relative_intensity": null, "raman_active": true, "kinetic_energy": "O 91%", "motion": "bends BO₃ groups"}, {"frequency_cm-1": 573, "symmetry": "Au", "relative_intensity": 0, "raman_active": false, "kinetic_energy": "O 90%", "motion": "bends BO₃ groups"}, {"frequency_cm-1": 574, "symmetry": "Ag", "relative_intensity": null, "raman_active": true, "kinetic_energy": "O 91%", "motion": "bends BO₃ groups"}, {"frequency_cm-1": 578, "symmetry": "Au", "relative_intensity": 0, "raman_active": false, "kinetic_energy": "O 91%", "motion": "bends BO₃ groups"}, {"frequency_cm-1": 584, "symmetry": "Au", "relative_intensity": 0, "raman_active": false, "kinetic_energy": "O 90%", "motion": "bends BO₃ groups"}, {"frequency_cm-1": 587, "symmetry": "Ag", "relative_intensity": null, "raman_active": true, "kinetic_energy": "O 91%", "motion": "bends BO₃ groups"}, {"frequency_cm-1": 595, "symmetry": "Ag", "relative_intensity": null, "raman_active": true, "kinetic_energy": "O 91%", "motion": "bends BO₃ groups"}, {"frequency_cm-1": 595, "symmetry": "Au", "relative_intensity": 0, "raman_active": false, "kinetic_energy": "O 90%", "motion": "bends BO₃ groups"}, {"frequency_cm-1": 602, "symmetry": "Ag", "relative_intensity": null, "raman_active": true, "kinetic_energy": "O 91%", "motion": "bends BO₃ groups"}, {"frequency_cm-1": 611, "symmetry": "Ag", "relative_intensity": null, "raman_active": true, "kinetic_energy": "O 87%", "motion": "bends BO₃ groups"}, {"frequency_cm-1": 622, "symmetry": "Au", "relative_intensity": 0, "raman_active": false, "kinetic_energy": "O 86%", "motion": "bends BO₃ groups"}, {"frequency_cm-1": 633, "symmetry": "Au", "relative_intensity": 0, "raman_active": false, "kinetic_energy": "O 86%", "motion": "bends BO₃ groups"}, {"frequency_cm-1": 735, "symmetry": "Au", "relative_intensity": 8, "raman_active": false, "kinetic_energy": "B 76%, O 23%", "motion": "bends BO₃ groups"}, {"frequency_cm-1": 747, "symmetry": "Au", "relative_intensity": 8, "raman_active": false, "kinetic_energy": "B 78%, O 22%", "motion": "bends BO₃ groups"}, {"frequency_cm-1": 749, "symmetry": "Ag", "relative_intensity": null, "raman_active": true, "kinetic_energy": "B 74%, O 25%", "motion": "bends BO₃ groups"}, {"frequency_cm-1": 758, "symmetry": "Au", "relative_intensity": 4, "raman_active": false, "kinetic_energy": "B 77%, O 22%", "motion": "bends BO₃ groups"}, {"frequency_cm-1": 760, "symmetry": "Ag", "relative_intensity": null, "raman_active": true, "kinetic_energy": "B 76%, O 24%", "motion": "bends BO₃ groups"}, {"frequency_cm-1": 772, "symmetry": "Ag", "relative_intensity": null, "raman_active": true, "kinetic_energy": "B 76%, O 24%", "motion": "bends BO₃ groups"}, {"frequency_cm-1": 921, "symmetry": "Au", "relative_intensity": 0, "raman_active": false, "kinetic_energy": "O 97%", "motion": "stretches B–O symmetrically"}, {"frequency_cm-1": 921, "symmetry": "Ag", "relative_intensity": null, "raman_active": true, "kinetic_energy": "O 98%", "motion": "stretches B–O symmetrically"}, {"frequency_cm-1": 924, "symmetry": "Ag", "relative_intensity": null, "raman_active": true, "kinetic_energy": "O 99%", "motion": "stretches B–O symmetrically"}, {"frequency_cm-1": 932, "symmetry": "Au", "relative_intensity": 1, "raman_active": false, "kinetic_energy": "O 98%", "motion": "stretches B–O symmetrically"}, {"frequency_cm-1": 936, "symmetry": "Au", "relative_intensity": 0, "raman_active": false, "kinetic_energy": "O 99%", "motion": "stretches B–O symmetrically"}, {"frequency_cm-1": 936, "symmetry": "Ag", "relative_intensity": null, "raman_active": true, "kinetic_energy": "O 99%", "motion": "stretches B–O symmetrically"}, {"frequency_cm-1": 1149, "symmetry": "Ag", "relative_intensity": null, "raman_active": true, "kinetic_energy": "B 76%, O 24%", "motion": "stretches B–O antisymmetrically"}, {"frequency_cm-1": 1176, "symmetry": "Au", "relative_intensity": 100, "raman_active": false, "kinetic_energy": "B 76%, O 24%", "motion": "stretches B–O antisymmetrically"}, {"frequency_cm-1": 1201, "symmetry": "Ag", "relative_intensity": null, "raman_active": true, "kinetic_energy": "B 75%, O 25%", "motion": "stretches B–O antisymmetrically"}, {"frequency_cm-1": 1201, "symmetry": "Au", "relative_intensity": 16, "raman_active": false, "kinetic_energy": "B 74%, O 26%", "motion": "stretches B–O antisymmetrically"}, {"frequency_cm-1": 1219, "symmetry": "Au", "relative_intensity": 18, "raman_active": false, "kinetic_energy": "B 73%, O 27%", "motion": "stretches B–O antisymmetrically"}, {"frequency_cm-1": 1266, "symmetry": "Ag", "relative_intensity": null, "raman_active": true, "kinetic_energy": "B 72%, O 28%", "motion": "stretches B–O antisymmetrically"}, {"frequency_cm-1": 1295, "symmetry": "Au", "relative_intensity": 51, "raman_active": false, "kinetic_energy": "B 73%, O 27%", "motion": "stretches B–O antisymmetrically"}, {"frequency_cm-1": 1300, "symmetry": "Ag", "relative_intensity": null, "raman_active": true, "kinetic_energy": "B 73%, O 27%", "motion": "stretches B–O antisymmetrically"}, {"frequency_cm-1": 1309, "symmetry": "Au", "relative_intensity": 34, "raman_active": false, "kinetic_energy": "B 73%, O 27%", "motion": "stretches B–O antisymmetrically"}, {"frequency_cm-1": 1311, "symmetry": "Ag", "relative_intensity": null, "raman_active": true, "kinetic_energy": "B 73%, O 27%", "motion": "stretches B–O antisymmetrically"}, {"frequency_cm-1": 1316, "symmetry": "Au", "relative_intensity": 5, "raman_active": false, "kinetic_energy": "B 73%, O 27%", "motion": "stretches B–O antisymmetrically"}, {"frequency_cm-1": 1317, "symmetry": "Ag", "relative_intensity": null, "raman_active": true, "kinetic_energy": "B 72%, O 28%", "motion": "stretches B–O antisymmetrically"}]}, "ground_state": {"method": "r²SCAN+U", "program": "dft", "energy_above_hull_meV_per_atom": 0, "magnetic_order": "ferromagnetic", "kind_of_order_is_decided_in_this_method": false}, "notes_on_the_results": {"notes": ["The Born charges, as means over directions and each element's atoms, are 2.53 for Sr, 3.12 for Mn, 3.27 for In, 2.11 for B and −1.90 for O. A line's dipole needn't follow from the mean Born charges, since their principal values run from 0.64 to 3.18 for B and from −3.10 to −1.13 for O.", "The remaining notes are on the crystal's structure and ground state.", "The crystal's relaxation began in space group R-3 with 32 atoms in the primitive cell, and didn't keep that symmetry.", "The magnetic order is undecided, since the lowest states are too close to rank with confidence. The spins lie 7.6 Å or more apart and hardly couple, so they would be paramagnetic at all but the lowest temperatures.", "The gap depends on the order: in r²SCAN+U and on the same k-points, another state, with opposed spins and no net moment, has a gap that is 0.07 eV wider."]}, "run_times": {"this_property": ["r²SCAN+U finite-difference Γ-point phonons with their ground state (32 atoms, 4×4×4 k-mesh, spin-polarised): 88 min on 16 vCPUs (AMD EPYC).", "r²SCAN+U single point with Berry-phase polarisation, 97 runs (32 atoms, 5×5×5 k-mesh, spin-polarised): 3.3 to 16 min each on 16 vCPUs, summing to 8.2 h.", "HSE06 single point (32 atoms, 3×3×3 k-mesh, spin-polarised): 16 min on 16 vCPUs (AMD EPYC).", "HSE06 DFPT permittivity and Born charges with their ground state (32 atoms, 3×3×3 k-mesh, spin-polarised): 23 min on 32 vCPUs (AMD EPYC).", "Together these used 172 vCPU-hours."]}}